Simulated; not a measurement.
{"formula": "TlPb2PuCl8", "space_group": "P2/m", "property": "relaxed structure and formation energy", "method": {"name": "r²SCAN+U (U = 1 eV on Pu)", "program": "dft", "known_error": "On 18 oxides and halides of Np and Pu in our tests, each left out of the fit of its elements' energies, it missed measured formation enthalpies by 0.04 eV per atom on average, but, partly against estimated enthalpies, it put some halides 0.05 to 0.27 too low."}, "notes": ["A learned potential took the relaxation's first steps, and DFT finished it. No distortion of lower symmetry was looked for, except any that an order of spins or orbitals brings, so the crystal may be unstable against one.", "The values with spin–orbit coupling rest on a further run, with no atom moved and the spins started along c. All the others leave it out. Without spin–orbit coupling, the formation energy of a compound of Pb or Bi is probably too low.", "The hull is built from a list of measured and predicted phases of these elements, in the same method. Most of those were relaxed by a learned potential and then loosely by DFT, which in a few left the potential's cell as it was.", "The energies of the metals with a U, and of O₂, F₂ and Cl₂, each have a shift that is fitted to measured formation enthalpies.", "The density takes Pu's mass number as 244.", "A label such as Cl1 counts that element's sites, in the structure's order.", "The formation energy is relative to hcp Tl, fcc Pb, Pu's fitted energy and Cl₂'s fitted energy.", "Our list of phases has no other structure of this formula, so none was compared.", "The moments on plutonium are the spins alone, without the orbital moment, which opposes the spin and is usually as large or larger. The real moments on plutonium, and their order, may be quite different, or they may vanish. With five 5f electrons plutonium's real moment is about 1 μB at most, and with six it is zero, so a larger spin here doesn't mean a larger real moment.", "Plutonium has no stable isotope, so this crystal is radioactive.", "The formation energy isn't corrected for spin–orbit coupling.", "Without spin–orbit coupling, the gap in r²SCAN+U of a compound of Pb, Bi or Po can be far wider than the real one, as it is in PbTe and Bi₂Te₃.", "With spin–orbit coupling a gap in r²SCAN+U is usually too narrow, so it needn't be nearer the real one than the gap without.", "r²SCAN+U can choose the wrong magnetic order, or give one to a crystal that really has none."], "caution": "Some of these results are doubtful; see the notes after them.", "values": {"formation_energy_eV_per_atom": -1.665, "energy_above_hull_meV_per_atom": 58, "band_gap_eV": 1.96, "gap_is_direct": false, "least_direct_gap_eV": 1.98, "density_g_per_cm3": 4.76, "volume_Å3_per_atom": 33.32, "magnetic_order": "ferromagnetic", "kind_of_order_is_decided_in_this_method": false, "net_moment_μB_per_formula_unit": 5.0, "band_gap_with_spin_orbit_eV": 1.77, "dimensions_of_bonding": 3, "is_polar": false, "nearest_neighbours_Å": {"Pu–Cl": 2.72, "Pb–Cl": 2.82, "Tl–Cl": 3.12}, "neighbours": {"Tl": "6 Cl (2 at 3.12 and 4 at 3.16 Å) [TlCl₆ octahedron, angles 74 to 106°]", "Pb": "6 Cl (2 at 2.82, 2 at 2.91 and 2 at 3.05 Å) [PbCl₆ octahedron, angles 77 to 99°]", "Pu": "6 Cl (4 at 2.72 and 2 at 2.78 Å) [PuCl₆ octahedron, angles 87 to 93°]", "Cl1": "2 Pb at 2.82 Å (103° apart) and 1 Tl at 3.12 Å", "Cl2": "1 Pu at 2.78 Å and 2 Pb at 3.05 Å", "Cl3": "1 Pu at 2.72 Å, 1 Pb at 2.91 Å and 1 Tl at 3.16 Å"}, "lowest_mixture_of_other_formulas": [{"formula": "PbCl2", "space_group": "Pnma", "share_of_atoms": 0.5, "formation_energy_eV_per_atom": -1.383, "structure_is_from": "the Materials Project"}, {"formula": "Tl2PuCl5", "space_group": "Pnma", "share_of_atoms": 0.333, "formation_energy_eV_per_atom": -1.865, "structure_is_from": "Alexandria"}, {"formula": "PuCl3", "space_group": "P6_3/m", "share_of_atoms": 0.167, "formation_energy_eV_per_atom": -2.461, "structure_is_from": "the Materials Project"}], "energy_above_that_mixture_meV_per_atom": 58}, "structure": {"cell": {"a": 6.641, "b": 8.926, "c": 6.745, "beta": 90.76}, "sites": [["Tl", "1a", 0, 0, 0], ["Pb", "2l", 0.5, 0.2471, 0.5], ["Pu", "1b", 0, 0.5, 0], ["Cl", "2m", 0.2686, 0, 0.6236], ["Cl", "2n", 0.2437, 0.5, 0.6676], ["Cl", "4o", 0.2462, 0.282, 0.1487]], "relaxed_in": "r²SCAN+U (U = 1 eV on Pu)", "before_relaxation": {"source": "a calculated one from the Alexandria database", "space_group": "P2/m", "cell": {"a": 6.704, "b": 8.962, "c": 6.855, "beta": 90.74}, "sites": [["Tl", "1a", 0, 0, 0], ["Pb", "2l", 0.5, 0.248, 0.5], ["Pu", "1b", 0, 0.5, 0], ["Cl", "2m", 0.2768, 0, 0.6326], ["Cl", "2n", 0.25, 0.5, 0.6822], ["Cl", "4o", 0.2375, 0.2844, 0.1583]]}}, "notes_on_the_results": {"notes": ["The lowest orders that were compared lie within 1 meV per magnetic atom of each other, so in this method the crystal would order only below about 10 K, if at all, unless other pairs of spins couple more strongly.", "Through its 6 Cl, Tl shares edges with 2 Pu, and corners with 8 Pb. Through its 6 Cl, Pb shares edges with 2 Pb, and corners with 4 Tl and 4 Pu. Through its 6 Cl, Pu shares edges with 2 Tl, and corners with 8 Pb.", "The magnetic order is undecided, since the lowest states are too close to rank with confidence.", "Occupations of the f shells' natural orbitals, out of 1 for each spin, with U = 1 eV on Pu: Pu, majority 1.00, 0.99 × 4, 0.07 × 2 and minority 0.04 × 2, 0.03, 0.02, 0.01 × 2, 0.00. These 5f orbitals are found without spin–orbit coupling, which would mix them, so the real states are combinations of them.", "The electrons with a U may settle in several states, and this is the lowest that a search found in this cell.", "The band gap is indirect, from the zone-boundary point k = (0, 0.5, 0) to the zone-boundary point k = (0.5, 0.5, −0.5). Both edges of the gap belong to the majority spin. The least direct gap within one spin lies at the zone-boundary point k = (0, 0.5, 0). Here k is in the reciprocal axes of the conventional cell."]}, "run_times": {"relaxation_and_ground_state": ["The learned potential PET-OMat, first guess at the structure, which DFT may not use (12 atoms): 8 s on 4 vCPUs (AMD EPYC).", "r²SCAN+U single point, 14 runs (spin-polarised): from 34 s (12 atoms, 16 k-points, light settings) to 4.3 min (24 atoms, 12 k-points, light settings) on 4 vCPUs (Intel Xeon), summing to 29 min.", "r²SCAN+U single point, 3 runs (spin-polarised, light settings): from 49 s (24 atoms, 16 k-points) to 3.1 min (48 atoms, 12 k-points) on 16 vCPUs (Intel Xeon), summing to 5.0 min.", "r²SCAN+U search for the lowest filling of the orbitals, 2 runs (12 atoms, 8 k-points, spin-polarised, light settings): 47 to 74 s each on 4 vCPUs (Intel Xeon).", "r²SCAN+U relaxation, 3 runs (spin-polarised): from 2.8 min (12 atoms, 96 k-points, 2 steps) to 5.8 min (12 atoms, 24 k-points, 17 steps) on 16 vCPUs (Intel Xeon), summing to 12 min.", "r²SCAN+U single point with band energies, 3 runs (12 atoms, spin-polarised): from 28 s (16 k-points, bands at 18 k-points) to 78 s (96 k-points, bands at 34 k-points) on 16 vCPUs (Intel Xeon), summing to 2.8 min.", "r²SCAN+U+SOC single point with band energies, 2 runs (12 atoms, 16 k-points): 3.8 min (bands at 18 k-points) and 8.3 min (with a search for the band edges over many further k-points) on 16 vCPUs (Intel Xeon).", "Together these used 11 vCPU-hours."]}}